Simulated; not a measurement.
{"series": "On surfaces of ZnF₂, AlCl(CH₃)₂ hands one CH₃ to a metal atom, and leaves with one of the surface's halogen atoms", "what_changes": "the face or the site", "about": "These values are gathered from the members' own records, and the series may have further members that aren't given here. A pair of members is compared in the methods that have both. The methods disagree on it if two put it in opposite orders, each by more than any stated margin, and it's otherwise too close to tell if one is within that margin. Signs are counted likewise. A percentage is null where the mean size is within the margin. Agreement between methods doesn't show that they're right.", "quantities": [{"quantity": "the barrier from the lowest earlier minimum on the surface to the saddle, in eV", "methods_and_checks": ["A model of a step in thermal atomic layer etching. Materials and reagents are varied systematically, so this pair needn't be a known or workable etch. A star marks what is bound to the surface. Each gas is the one written molecule, though some would condense or form dimers, as those of Al and Ga do strongly. Plane-wave PAW DFT on slabs in the DFT code, with no zero-point terms. A learned potential proposed the structures, r²SCAN+rVV10 converged them, and any other method is a single point on those. This sort missed our check against the temperatures at which chlorosilanes begin to exchange Cl for F on fluoride powders, which tests only an order. Over 14 cases, the path's highest point over the free reagent in r²SCAN+rVV10 put 16 of 22 like pairs (73%) in the measured order, where the mark was 75% and chance gives 50%. No other reagent or sort of surface was tested. Si(CH₃)₄, which doesn't react, lay above SiCl₄ on 5 of the 5 fluorides that have both values, where the mark was 5 of 6. No single step's measured barrier was found. RPBE has no dispersion term, so can put a state that dispersion binds, as it does a large adsorbed molecule, far too high. The methods' agreement is therefore also counted without it. A search with twice the effort and another seed led DFT to a highest saddle or a product over 0.1 eV lower in 8 of 28 repeated cases (by up to 1.19 eV), and to another sort of outcome in 3. On bare oxides alone, it found a lower one in 4 of 7. "], "members": [{"member": "ZnF₂(110)", "note": "F* + AlCl(CH₃)₂ → CH₃* + AlFCl(CH₃). Al goes to a bridging F that isn't bonded to that Zn atom. The Al–F bond is already made at the path's start, and its forming may have a barrier. In r²SCAN+rVV10 this path's own products lie 2.5 eV above the saddle.", "r²SCAN+rVV10": 0.04, "HSE06-D3(BJ)": 0.05, "rev-vdW-DF2": 0.02, "RPBE": 0.07, "ωB97M-V": 0.05}, {"member": "ZnF₂(110) with one added ZnF₂ unit", "note": "F* + AlCl(CH₃)₂ → CH₃* + AlFCl(CH₃). Al goes to a bridging F of the same Zn atom. The path also pulls the metal atom from its site. The Al–F bond is already made at the path's start, and its forming may have a barrier. In r²SCAN+rVV10 this path's own products lie 1.4 eV above the saddle. Its own record lists a doubt. DFT also found a path with no barrier, whose end or products lie higher.", "r²SCAN+rVV10": 0.42, "HSE06-D3(BJ)": 0.39, "rev-vdW-DF2": 0.26, "RPBE": 0.2, "ωB97M-V": 0.33}], "agreement": {"margin": 0.03, "all methods but RPBE": {"on_each_member's_sign": {"agree": 1, "disagree": 0, "too_close_to_tell": 1}, "on_each_pair's_order": {"agree": 1, "disagree": 0}}, "all methods": {"on_each_member's_sign": {"agree": 1, "disagree": 0, "too_close_to_tell": 1}, "on_each_pair's_order": {"agree": 1, "disagree": 0}}, "HSE06-D3(BJ) against r²SCAN+rVV10": {"on_each_member's_sign": {"agree": 2, "disagree": 0}, "on_each_pair's_order": {"agree": 1, "disagree": 0}, "mean_difference": -0.01, "mean_absolute_difference_as_percent_of_the_mean_size": 8.7, "mean_absolute_difference_in_changes_between_members_as_percent_of_their_mean_size": 10.5}, "rev-vdW-DF2 against r²SCAN+rVV10": {"on_each_member's_sign": {"agree": 1, "disagree": 0, "too_close_to_tell": 1}, "on_each_pair's_order": {"agree": 1, "disagree": 0}, "mean_difference": -0.09, "mean_absolute_difference_as_percent_of_the_mean_size": 39.1, "mean_absolute_difference_in_changes_between_members_as_percent_of_their_mean_size": 36.8}, "ωB97M-V against r²SCAN+rVV10": {"on_each_member's_sign": {"agree": 2, "disagree": 0}, "on_each_pair's_order": {"agree": 1, "disagree": 0}, "mean_difference": -0.04, "mean_absolute_difference_as_percent_of_the_mean_size": 21.7, "mean_absolute_difference_in_changes_between_members_as_percent_of_their_mean_size": 26.3}, "RPBE against r²SCAN+rVV10": {"on_each_member's_sign": {"agree": 2, "disagree": 0}, "on_each_pair's_order": {"agree": 1, "disagree": 0}, "mean_difference": -0.095, "mean_absolute_difference_as_percent_of_the_mean_size": 54.3, "mean_absolute_difference_in_changes_between_members_as_percent_of_their_mean_size": 65.8}}}, {"quantity": "the largest rise on the whole way from the reactants to the products, any desorption included, in eV", "methods_and_checks": ["A model of a step in thermal atomic layer etching. Materials and reagents are varied systematically, so this pair needn't be a known or workable etch. A star marks what is bound to the surface. Each gas is the one written molecule, though some would condense or form dimers, as those of Al and Ga do strongly. Plane-wave PAW DFT on slabs in the DFT code, with no zero-point terms. A learned potential proposed the structures, r²SCAN+rVV10 converged them, and any other method is a single point on those. This sort missed our check against the temperatures at which chlorosilanes begin to exchange Cl for F on fluoride powders, which tests only an order. Over 14 cases, the path's highest point over the free reagent in r²SCAN+rVV10 put 16 of 22 like pairs (73%) in the measured order, where the mark was 75% and chance gives 50%. No other reagent or sort of surface was tested. Si(CH₃)₄, which doesn't react, lay above SiCl₄ on 5 of the 5 fluorides that have both values, where the mark was 5 of 6. No single step's measured barrier was found. RPBE has no dispersion term, so can put a state that dispersion binds, as it does a large adsorbed molecule, far too high. The methods' agreement is therefore also counted without it. A search with twice the effort and another seed led DFT to a highest saddle or a product over 0.1 eV lower in 8 of 28 repeated cases (by up to 1.19 eV), and to another sort of outcome in 3. On bare oxides alone, it found a lower one in 4 of 7. "], "members": [{"member": "ZnF₂(110)", "note": "F* + AlCl(CH₃)₂ → CH₃* + AlFCl(CH₃). Al goes to a bridging F that isn't bonded to that Zn atom. The Al–F bond is already made at the path's start, and its forming may have a barrier. In r²SCAN+rVV10 this path's own products lie 2.5 eV above the saddle. In r²SCAN+rVV10 it is the leaving molecule's desorption (with any later settling of the surface), after the exchange, from the most strongly bound state that a separate search found, into which no path was calculated. Along the path alone it's 2.56 eV. It runs up to products 0.1 eV above their lowest form.", "r²SCAN+rVV10": 3.01, "HSE06-D3(BJ)": 2.74, "rev-vdW-DF2": 2.47, "RPBE": 1.26, "ωB97M-V": 2.91}, {"member": "ZnF₂(110) with one added ZnF₂ unit", "note": "F* + AlCl(CH₃)₂ → CH₃* + AlFCl(CH₃). Al goes to a bridging F of the same Zn atom. The path also pulls the metal atom from its site. The Al–F bond is already made at the path's start, and its forming may have a barrier. In r²SCAN+rVV10 this path's own products lie 1.4 eV above the saddle. In r²SCAN+rVV10 it is the leaving molecule's desorption (with any later settling of the surface), after the exchange, from the most strongly bound state that a separate search found, into which no path was calculated. Along the path alone it's 2.17 eV. Its own record lists a doubt. DFT also found a path with no barrier, whose end or products lie higher.", "r²SCAN+rVV10": 2.78, "HSE06-D3(BJ)": 2.62, "rev-vdW-DF2": 2.26, "RPBE": 1.22, "ωB97M-V": 2.67}], "agreement": {"margin": 0.03, "all methods but RPBE": {"on_each_member's_sign": {"agree": 2, "disagree": 0}, "on_each_pair's_order": {"agree": 1, "disagree": 0}}, "all methods": {"on_each_member's_sign": {"agree": 2, "disagree": 0}, "on_each_pair's_order": {"agree": 1, "disagree": 0}}, "HSE06-D3(BJ) against r²SCAN+rVV10": {"on_each_member's_sign": {"agree": 2, "disagree": 0}, "on_each_pair's_order": {"agree": 1, "disagree": 0}, "mean_difference": -0.215, "mean_absolute_difference_as_percent_of_the_mean_size": 7.4, "mean_absolute_difference_in_changes_between_members_as_percent_of_their_mean_size": 47.8}, "rev-vdW-DF2 against r²SCAN+rVV10": {"on_each_member's_sign": {"agree": 2, "disagree": 0}, "on_each_pair's_order": {"agree": 1, "disagree": 0}, "mean_difference": -0.53, "mean_absolute_difference_as_percent_of_the_mean_size": 18.3, "mean_absolute_difference_in_changes_between_members_as_percent_of_their_mean_size": 8.7}, "ωB97M-V against r²SCAN+rVV10": {"on_each_member's_sign": {"agree": 2, "disagree": 0}, "on_each_pair's_order": {"agree": 1, "disagree": 0}, "mean_difference": -0.105, "mean_absolute_difference_as_percent_of_the_mean_size": 3.6, "mean_absolute_difference_in_changes_between_members_as_percent_of_their_mean_size": 4.3}, "RPBE against r²SCAN+rVV10": {"on_each_member's_sign": {"agree": 2, "disagree": 0}, "on_each_pair's_order": {"agree": 1, "disagree": 0}, "mean_difference": -1.65, "mean_absolute_difference_as_percent_of_the_mean_size": 57.2, "mean_absolute_difference_in_changes_between_members_as_percent_of_their_mean_size": 82.6}}}, {"quantity": "the saddle's energy from the gas, in eV", "methods_and_checks": ["A model of a step in thermal atomic layer etching. Materials and reagents are varied systematically, so this pair needn't be a known or workable etch. A star marks what is bound to the surface. Each gas is the one written molecule, though some would condense or form dimers, as those of Al and Ga do strongly. Plane-wave PAW DFT on slabs in the DFT code, with no zero-point terms. A learned potential proposed the structures, r²SCAN+rVV10 converged them, and any other method is a single point on those. This sort missed our check against the temperatures at which chlorosilanes begin to exchange Cl for F on fluoride powders, which tests only an order. Over 14 cases, the path's highest point over the free reagent in r²SCAN+rVV10 put 16 of 22 like pairs (73%) in the measured order, where the mark was 75% and chance gives 50%. No other reagent or sort of surface was tested. Si(CH₃)₄, which doesn't react, lay above SiCl₄ on 5 of the 5 fluorides that have both values, where the mark was 5 of 6. No single step's measured barrier was found. RPBE has no dispersion term, so can put a state that dispersion binds, as it does a large adsorbed molecule, far too high. The methods' agreement is therefore also counted without it. A search with twice the effort and another seed led DFT to a highest saddle or a product over 0.1 eV lower in 8 of 28 repeated cases (by up to 1.19 eV), and to another sort of outcome in 3. On bare oxides alone, it found a lower one in 4 of 7. "], "members": [{"member": "ZnF₂(110)", "note": "F* + AlCl(CH₃)₂ → CH₃* + AlFCl(CH₃). Al goes to a bridging F that isn't bonded to that Zn atom. The Al–F bond is already made at the path's start, and its forming may have a barrier. In r²SCAN+rVV10 this path's own products lie 2.5 eV above the saddle.", "r²SCAN+rVV10": -2.2, "HSE06-D3(BJ)": -1.94, "rev-vdW-DF2": -1.76, "RPBE": -0.32, "ωB97M-V": -2.08}, {"member": "ZnF₂(110) with one added ZnF₂ unit", "note": "F* + AlCl(CH₃)₂ → CH₃* + AlFCl(CH₃). Al goes to a bridging F of the same Zn atom. The path also pulls the metal atom from its site. The Al–F bond is already made at the path's start, and its forming may have a barrier. In r²SCAN+rVV10 this path's own products lie 1.4 eV above the saddle. Its own record lists a doubt. DFT also found a path with no barrier, whose end or products lie higher.", "r²SCAN+rVV10": -2.0, "HSE06-D3(BJ)": -1.93, "rev-vdW-DF2": -1.83, "RPBE": -0.91, "ωB97M-V": -1.95}], "agreement": {"margin": 0.03, "all methods but RPBE": {"on_each_member's_sign": {"agree": 2, "disagree": 0}, "on_each_pair's_order": {"agree": 0, "disagree": 1}}, "all methods": {"on_each_member's_sign": {"agree": 2, "disagree": 0}, "on_each_pair's_order": {"agree": 0, "disagree": 1}}, "HSE06-D3(BJ) against r²SCAN+rVV10": {"on_each_member's_sign": {"agree": 2, "disagree": 0}, "on_each_pair's_order": {"agree": 0, "disagree": 0, "too_close_to_tell": 1}, "mean_difference": 0.165, "mean_absolute_difference_as_percent_of_the_mean_size": 7.9, "mean_absolute_difference_in_changes_between_members_as_percent_of_their_mean_size": 95.0}, "rev-vdW-DF2 against r²SCAN+rVV10": {"on_each_member's_sign": {"agree": 2, "disagree": 0}, "on_each_pair's_order": {"agree": 0, "disagree": 1}, "mean_difference": 0.305, "mean_absolute_difference_as_percent_of_the_mean_size": 14.5, "mean_absolute_difference_in_changes_between_members_as_percent_of_their_mean_size": 135.0}, "ωB97M-V against r²SCAN+rVV10": {"on_each_member's_sign": {"agree": 2, "disagree": 0}, "on_each_pair's_order": {"agree": 1, "disagree": 0}, "mean_difference": 0.085, "mean_absolute_difference_as_percent_of_the_mean_size": 4.0, "mean_absolute_difference_in_changes_between_members_as_percent_of_their_mean_size": 35.0}, "RPBE against r²SCAN+rVV10": {"on_each_member's_sign": {"agree": 2, "disagree": 0}, "on_each_pair's_order": {"agree": 0, "disagree": 1}, "mean_difference": 1.48, "mean_absolute_difference_as_percent_of_the_mean_size": 70.7, "mean_absolute_difference_in_changes_between_members_as_percent_of_their_mean_size": 395.0}}}, {"quantity": "the adsorption energy, in eV", "methods_and_checks": ["A model of a step in thermal atomic layer etching. Materials and reagents are varied systematically, so this pair needn't be a known or workable etch. A star marks what is bound to the surface. Each gas is the one written molecule, though some would condense or form dimers, as those of Al and Ga do strongly. Plane-wave PAW DFT on slabs in the DFT code, with no zero-point terms. A learned potential proposed the structures, r²SCAN+rVV10 converged them, and any other method is a single point on those. This sort missed our check against the temperatures at which chlorosilanes begin to exchange Cl for F on fluoride powders, which tests only an order. Over 14 cases, the path's highest point over the free reagent in r²SCAN+rVV10 put 16 of 22 like pairs (73%) in the measured order, where the mark was 75% and chance gives 50%. No other reagent or sort of surface was tested. Si(CH₃)₄, which doesn't react, lay above SiCl₄ on 5 of the 5 fluorides that have both values, where the mark was 5 of 6. No single step's measured barrier was found. RPBE has no dispersion term, so can put a state that dispersion binds, as it does a large adsorbed molecule, far too high. The methods' agreement is therefore also counted without it. A search with twice the effort and another seed led DFT to a highest saddle or a product over 0.1 eV lower in 8 of 28 repeated cases (by up to 1.19 eV), and to another sort of outcome in 3. On bare oxides alone, it found a lower one in 4 of 7. "], "members": [{"member": "ZnF₂(110)", "note": "F* + AlCl(CH₃)₂ → CH₃* + AlFCl(CH₃). The gas is bound as an adduct, by its Al to the surface's F.", "r²SCAN+rVV10": -2.24, "HSE06-D3(BJ)": -2.0, "rev-vdW-DF2": -1.77, "RPBE": -0.4, "ωB97M-V": -2.13}, {"member": "ZnF₂(110) with one added ZnF₂ unit", "note": "F* + AlCl(CH₃)₂ → CH₃* + AlFCl(CH₃). The gas is bound as an adduct, by its Al to the surface's F. Its own record lists a doubt.", "r²SCAN+rVV10": -2.43, "HSE06-D3(BJ)": -2.32, "rev-vdW-DF2": -2.09, "RPBE": -1.1, "ωB97M-V": -2.28}], "agreement": {"margin": 0.03, "all methods but RPBE": {"on_each_member's_sign": {"agree": 2, "disagree": 0}, "on_each_pair's_order": {"agree": 1, "disagree": 0}}, "all methods": {"on_each_member's_sign": {"agree": 2, "disagree": 0}, "on_each_pair's_order": {"agree": 1, "disagree": 0}}, "HSE06-D3(BJ) against r²SCAN+rVV10": {"on_each_member's_sign": {"agree": 2, "disagree": 0}, "on_each_pair's_order": {"agree": 1, "disagree": 0}, "mean_difference": 0.175, "mean_absolute_difference_as_percent_of_the_mean_size": 7.5, "mean_absolute_difference_in_changes_between_members_as_percent_of_their_mean_size": 68.4}, "rev-vdW-DF2 against r²SCAN+rVV10": {"on_each_member's_sign": {"agree": 2, "disagree": 0}, "on_each_pair's_order": {"agree": 1, "disagree": 0}, "mean_difference": 0.405, "mean_absolute_difference_as_percent_of_the_mean_size": 17.3, "mean_absolute_difference_in_changes_between_members_as_percent_of_their_mean_size": 68.4}, "ωB97M-V against r²SCAN+rVV10": {"on_each_member's_sign": {"agree": 2, "disagree": 0}, "on_each_pair's_order": {"agree": 1, "disagree": 0}, "mean_difference": 0.13, "mean_absolute_difference_as_percent_of_the_mean_size": 5.6, "mean_absolute_difference_in_changes_between_members_as_percent_of_their_mean_size": 21.1}, "RPBE against r²SCAN+rVV10": {"on_each_member's_sign": {"agree": 2, "disagree": 0}, "on_each_pair's_order": {"agree": 1, "disagree": 0}, "mean_difference": 1.59, "mean_absolute_difference_as_percent_of_the_mean_size": 67.9, "mean_absolute_difference_in_changes_between_members_as_percent_of_their_mean_size": 268.4}}}, {"quantity": "the reaction energy, in eV", "methods_and_checks": ["A model of a step in thermal atomic layer etching. Materials and reagents are varied systematically, so this pair needn't be a known or workable etch. A star marks what is bound to the surface. Each gas is the one written molecule, though some would condense or form dimers, as those of Al and Ga do strongly. Plane-wave PAW DFT on slabs in the DFT code, with no zero-point terms. A learned potential proposed the structures, r²SCAN+rVV10 converged them, and any other method is a single point on those. This sort missed our check against the temperatures at which chlorosilanes begin to exchange Cl for F on fluoride powders, which tests only an order. Over 14 cases, the path's highest point over the free reagent in r²SCAN+rVV10 put 16 of 22 like pairs (73%) in the measured order, where the mark was 75% and chance gives 50%. No other reagent or sort of surface was tested. Si(CH₃)₄, which doesn't react, lay above SiCl₄ on 5 of the 5 fluorides that have both values, where the mark was 5 of 6. No single step's measured barrier was found. RPBE has no dispersion term, so can put a state that dispersion binds, as it does a large adsorbed molecule, far too high. The methods' agreement is therefore also counted without it. A search with twice the effort and another seed led DFT to a highest saddle or a product over 0.1 eV lower in 8 of 28 repeated cases (by up to 1.19 eV), and to another sort of outcome in 3. On bare oxides alone, it found a lower one in 4 of 7. "], "members": [{"member": "ZnF₂(110)", "note": "F* + AlCl(CH₃)₂ → CH₃* + AlFCl(CH₃). The surface after is in the lowest form that was found with the ligand on that atom, and not the path's own. In that form the metal atom has moved by 1.6 Å, and the value includes that.", "r²SCAN+rVV10": 0.18, "rev-vdW-DF2": -0.2, "RPBE": -0.49, "HSE06-D3(BJ)": 0.05, "ωB97M-V": 0.16}, {"member": "ZnF₂(110) with one added ZnF₂ unit", "note": "F* + AlCl(CH₃)₂ → CH₃* + AlFCl(CH₃). Its own record lists a doubt.", "r²SCAN+rVV10": -0.6, "HSE06-D3(BJ)": -0.78, "rev-vdW-DF2": -0.98, "RPBE": -1.36, "ωB97M-V": -0.65}], "agreement": {"margin": 0.03, "all methods but RPBE": {"on_each_member's_sign": {"agree": 1, "disagree": 1}, "on_each_pair's_order": {"agree": 1, "disagree": 0}}, "all methods": {"on_each_member's_sign": {"agree": 1, "disagree": 1}, "on_each_pair's_order": {"agree": 1, "disagree": 0}}, "rev-vdW-DF2 against r²SCAN+rVV10": {"on_each_member's_sign": {"agree": 1, "disagree": 1}, "on_each_pair's_order": {"agree": 1, "disagree": 0}, "mean_difference": -0.38, "mean_absolute_difference_as_percent_of_the_mean_size": 97.4, "mean_absolute_difference_in_changes_between_members_as_percent_of_their_mean_size": 0.0}, "HSE06-D3(BJ) against r²SCAN+rVV10": {"on_each_member's_sign": {"agree": 2, "disagree": 0}, "on_each_pair's_order": {"agree": 1, "disagree": 0}, "mean_difference": -0.155, "mean_absolute_difference_as_percent_of_the_mean_size": 39.7, "mean_absolute_difference_in_changes_between_members_as_percent_of_their_mean_size": 6.4}, "ωB97M-V against r²SCAN+rVV10": {"on_each_member's_sign": {"agree": 2, "disagree": 0}, "on_each_pair's_order": {"agree": 1, "disagree": 0}, "mean_difference": -0.035, "mean_absolute_difference_as_percent_of_the_mean_size": 9.0, "mean_absolute_difference_in_changes_between_members_as_percent_of_their_mean_size": 3.8}, "RPBE against r²SCAN+rVV10": {"on_each_member's_sign": {"agree": 1, "disagree": 1}, "on_each_pair's_order": {"agree": 1, "disagree": 0}, "mean_difference": -0.715, "mean_absolute_difference_as_percent_of_the_mean_size": 183.3, "mean_absolute_difference_in_changes_between_members_as_percent_of_their_mean_size": 11.5}}}]}